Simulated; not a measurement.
{"formula": "Sr2Rh3ZnSn4", "space_group": "P-4m2", "property": "Bader charges", "method": {"name": "r²SCAN, with Bader's analysis of the density", "program": "our DFT code", "known_error": "In our tests on over 100 crystals, our DFT code's and VASP's mean charges of an element differed by 0.01 e in the median, and by about 0.3 e at most, in perchlorates, where our DFT code's match a calculation with all the electrons."}, "notes": ["Sites are numbered by element in the order of the structure's list, and are given only where an element's atoms differ by 0.05 e or more.", "A Bader charge is not an oxidation state: in a salt it's usually smaller, and in an alloy it also counts how the atoms share the space.", "Our own script averages the atoms' charges, and gives any maximum of the density on a bond between two like atoms of a non-metal or metalloid to those atoms.", "Electrons between the atoms, as in an electride, count as an atom's unless the density has a maximum there.", "The values leave out spin–orbit coupling."], "structure": {"cell": {"a": 4.581, "c": 10.793}, "sites": [["Sr", "2g", 0, 0.5, 0.2465], ["Rh", "1a", 0, 0, 0], ["Rh", "2g", 0, 0.5, 0.6254], ["Zn", "1b", 0.5, 0.5, 0], ["Sn", "1c", 0.5, 0.5, 0.5], ["Sn", "1d", 0, 0, 0.5], ["Sn", "2g", 0, 0.5, 0.8695]], "relaxed_in": "r²SCAN", "starting_structure": "a calculated one from the Alexandria database"}, "values": {"mean_charges_e": {"Sr": 1.41, "Rh": -1.03, "Zn": -0.06, "Sn": 0.08}, "charges_of_unlike_sites_e": {"Rh1": -0.88, "Rh2": -1.11, "Sn1": 0.29, "Sn2": 0.28, "Sn3": -0.11}, "mean_basin_volumes_Å3": {"Sr": 19.2, "Rh": 24.6, "Zn": 18.1, "Sn": 24.0}}, "ground_state": {"method": "r²SCAN", "program": "our DFT code", "energy_above_hull_meV_per_atom": 75, "magnetic_order": "none"}, "run_times": {"this_property": ["Our DFT code, r²SCAN single point with Bader charges (10 atoms, 384 k-points): 41 s on 4 vCPUs (AMD EPYC)."]}}